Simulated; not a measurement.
{"formula": "GaHfF5", "space_group": "C2/c", "property": "Bader charges", "method": {"name": "r²SCAN, with Bader's analysis of the density", "program": "our DFT code", "known_error": "In our tests on over 100 crystals, our DFT code's and VASP's mean charges of an element differed by 0.01 e in the median, and by about 0.3 e at most, in perchlorates, where our DFT code's match a calculation with all the electrons."}, "notes": ["A Bader charge is not an oxidation state: in a salt it's usually smaller, and in an alloy it also counts how the atoms share the space.", "Our own script averages the atoms' charges, and gives any maximum of the density on a bond between two like atoms of a non-metal or metalloid to those atoms.", "The values leave out spin–orbit coupling.", "The remaining notes are on the crystal's structure and ground state.", "The gap of a halide in r²SCAN is typically 25 to 35% too narrow, by our tests."], "caution": "The crystal's structure or ground state is in some doubt; see the notes after the results.", "structure": {"cell": {"a": 8.236, "b": 7.667, "c": 7.874, "beta": 101.73}, "sites": [["Ga", "4e", 0, 0.4652, 0.25], ["Hf", "4a", 0, 0, 0], ["F", "4e", 0, 0.9165, 0.25], ["F", "8f", 0.0661, 0.2351, 0.0988], ["F", "8f", 0.235, 0.0642, 0.5301]], "relaxed_in": "r²SCAN", "starting_structure": "a calculated one from the Alexandria database"}, "values": {"mean_charges_e": {"Ga": 0.92, "Hf": 2.92, "F": -0.77}, "mean_basin_volumes_Å3": {"Ga": 25.5, "Hf": 9.9, "F": 17.0}}, "ground_state": {"method": "r²SCAN", "program": "our DFT code", "energy_above_hull_meV_per_atom": 158, "magnetic_order": "none"}, "notes_on_the_results": {"notes": ["The remaining notes are on the crystal's structure and ground state.", "The crystal's relaxation moved far from the starting structure."]}, "run_times": {"this_property": ["Our DFT code, r²SCAN single point with Bader charges (14 atoms, 192 k-points): 10 s on 16 vCPUs (Intel Xeon)."]}}